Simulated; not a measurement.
{"title": "Diffusion of Cr through RuTi, by Ru vacancies", "series": ["Cr in intermetallic compounds, on a host atom's site", "Guests in RuTi, on the Ru site"], "method": "Plane-wave PAW DFT in our DFT code, in a neutral periodic cell of the ideal crystal, of fixed size, at 0 K, with no zero-point energy or spin–orbit coupling. The learned potential PET-OMat-S 1.0 proposed starting structures, and gives none of the values. r²SCAN relaxed them with quicker settings: a 2×2×2 k-mesh, a smearing of 0.2 eV, coarser grids, larger cores for a host's late metals, and plane waves that fade out around 390 eV. r²SCAN's energies are single points at those structures, on a 5×5×5 mesh (interpolated from a coarser one) with that cutoff at 510 eV and a search for lower electronic and magnetic states, and are extrapolated from a smearing of 0.1 eV to none. PBEsol, RPBE and optB86b-vdW gave single points on the coarse mesh, with spin only where r²SCAN has moments and with those structures stretched to each one's own lattice, and take r²SCAN's correction for the mesh.", "search": "The potential found 6 forms and tried 39 paths between them. r²SCAN then made 7 relaxations, screened the saddles that could matter by single points, and made 4 climbing-image elastic bands, from bent starts. No saddle's vibrations were calculated. The search allows one vacancy, within 5.6 Å of the guest, and at most one host atom on a wrong site, so it leaves out clusters of vacancies. This is diffusion through the perfect lattice, while in a real film grain boundaries are often much faster.", "definitions": "The migration barrier is the highest saddle of the lowest path found on which the guest can travel without end, over the defect's lowest form. The pair has to travel as a whole, so the vacancy must also get round the guest, or leave it and come back. A binding energy is positive where the two attract. The activation energies are the highest saddle over the lone guest on its site, with and without the cost of making the vacancy, and hold at low temperature while few guests are paired. But where a vacancy costs less than the binding energy, most guests on these sites are paired in equilibrium, so the one with equilibrium vacancies counts from the pair, and equals the migration barrier. Clusters aren't allowed for. A guest that prefers another sort of site has to pay that difference too. A removed host atom goes to a reservoir at either of two limits. Each is where the host meets that pure element (hexagonal close-packed Ru; hexagonal close-packed Ti) or, if that comes first, where the other element's vacancies cost nothing. Each method has its own limits, which are named as in r²SCAN. These are outer bounds, which ignore antisites, the host's other compounds and any that the guest would form. A relaxation volume is by how much the defect would swell a free crystal, and directions are on the conventional cell's three axes.", "known_errors": "Against measurements, the main method's activation energies with equilibrium vacancies, taken at a pure element's chemical potential or midway between the two and not at these records' narrower limits, were 51% off on average (2.25 eV, and at worst 101% too high, for Mo in MoSi₂) for 10 cases in TiC, ZrC, NbC, NiAl, MoSi₂, TiSi₂, CoSi₂ and TiN, and 9 were too high. That misses our mark for the values. The other functionals erred alike. The cell's size and the search's limits explain a part. The rest, which wasn't tested, is probably that real samples are off stoichiometry, and diffuse by clusters of defects or along boundaries. So diffusion in a real film may be many decades faster. The barrier wasn't checked apart from the other terms. In tests, a final mesh 1.6 times as dense moved 9 barriers by 0.01 eV on average (0.4% of their size, and 0.03 eV at most), and 21 vacancies' formation energies by 0.03 eV on average (1.4% of their size, and 0.13 eV at most). Cells of twice the size moved 14 barriers by 0.09 eV on average (3.0% of their size, and 0.39 eV at most), and 12 vacancies' formation energies by 0.07 eV on average (2.3% of their size, and 0.29 eV at most). VASP in our DFT code's place moved 7 barriers by 0.01 eV on average (0.3% of their size, and 0.02 eV at most), and 4 vacancies' formation energies by 0.01 eV on average (0.3% of their size, and 0.02 eV at most). The search can miss a lower path or form. Of 53 routes that a test searched again, twice as hard and with other potentials, 4 ended with a saddle or a resting form over 0.1 eV lower, and 2 with one that much higher, by up to 23% of the barrier. Binding energies are less sure in proportion. The denser mesh moved 7 of them by 0.03 eV on average (9% of their size, and 0.06 eV at most), and the larger cells moved 10 by 0.04 eV (10%, and 0.14 eV at most).", "doubts": ["Some of these results are doubtful; see the notes after them."], "host": {"name": "RuTi", "structure": "CsCl type", "space_group": "Pm-3m (221)", "r²SCAN lattice constants, Å": [3.066, 3.066, 3.066], "r²SCAN bulk modulus, GPa": 229, "supercell": "108 sites, at least 13.01 Å from their images", "formation energy, eV per atom": {"r²SCAN": -0.85, "PBEsol": -0.75, "RPBE": -0.74, "optB86b-vdW": -0.76}, "r²SCAN mean Bader charges, e": {"Ru": -1.45, "Ti": 1.45}, "r²SCAN chemical potentials, in eV from the pure elements'": {"Ru-rich": {"Ru": 0.0, "Ti": -1.7}, "Ti-rich": {"Ru": -1.7, "Ti": 0.0}}}, "values": {"migration barrier, eV": {"r²SCAN": 4.17, "PBEsol": 4.16, "RPBE": 3.88, "optB86b-vdW": 4.06}, "vacancy's formation energy, eV": {"against pure Ru": {"r²SCAN": 2.89, "PBEsol": 2.72, "RPBE": 2.51, "optB86b-vdW": 2.67}, "Ru-rich": {"r²SCAN": 2.89, "PBEsol": 2.72, "RPBE": 2.51, "optB86b-vdW": 2.67}, "Ti-rich": {"r²SCAN": 1.19, "PBEsol": 1.21, "RPBE": 1.03, "optB86b-vdW": 1.14}}, "activation energy with equilibrium vacancies, eV": {"Ru-rich": {"r²SCAN": 7.16, "PBEsol": 6.96, "RPBE": 6.48, "optB86b-vdW": 6.8}, "Ti-rich": {"r²SCAN": 5.47, "PBEsol": 5.45, "RPBE": 5.0, "optB86b-vdW": 5.28}}, "binding energy of the lowest pair, eV": {"r²SCAN": -0.11, "PBEsol": -0.08, "RPBE": -0.09, "optB86b-vdW": -0.08}, "activation energy at a fixed concentration of vacancies, eV": {"r²SCAN": 4.27, "PBEsol": 4.24, "RPBE": 3.97, "optB86b-vdW": 4.14}, "r²SCAN binding energy of a pair 5.31 Å apart, eV": -0.11, "the path's highest hop that moves the guest": {"in which": "the guest moves 2.58 Å and an atom of Ti moves 2.52 Å", "its top over the lowest pair, eV": {"r²SCAN": 2.98, "PBEsol": 3.55, "RPBE": 3.07, "optB86b-vdW": 3.47}}, "directions": "That barrier is for travel in all three dimensions.", "agreement": "r²SCAN, PBEsol, RPBE and optB86b-vdW put the migration barrier from 3.88 to 4.17 eV, a spread of 7% of r²SCAN's value."}, "rates": {"about": "Each is log₁₀ of a rate in s⁻¹, as ν exp(−E/kT) with that functional's energy. ν is 4.6 THz, the frequency in a sine-shaped well of the limiting hop's r²SCAN height, length and mass. That leaves out the entropy and the number of equivalent hops, which can add two or more decades, and an error of 0.1 eV is 0.75 decades at 400 °C.", "one pair's passages over the highest saddle": {"100 °C": {"r²SCAN": -43.6, "PBEsol": -43.5, "RPBE": -39.8, "optB86b-vdW": -42.2}, "400 °C": {"r²SCAN": -18.6, "PBEsol": -18.5, "RPBE": -16.4, "optB86b-vdW": -17.7}, "800 °C": {"r²SCAN": -6.9, "PBEsol": -6.9, "RPBE": -5.6, "optB86b-vdW": -6.4}}}, "the lowest form, in r²SCAN": {"form": "The guest is on a site of Ru, 0.01 Å from its centre. Empty site: Ru (5.3 Å from the guest).", "guest's nearest atoms' distances, Å": {"Ti": [2.61, 2.61, 2.61, 2.62, 2.62, 2.62, 2.62, 2.67], "Ru": [3.07, 3.07, 3.07, 3.08, 3.08, 3.08]}, "guest's Bader charge, e": -0.48, "guest's Bader volume, Å³": 14.7, "guest's moment, μB": 0.0, "relaxation volume, Å³": -5.2, "atoms around the guest (x y z from it, Å)": "Ti -1.51 -1.51 1.51; Ti -1.51 1.51 -1.51; Ti 1.51 1.51 1.51; Ti -1.51 -1.51 -1.51; Ti 1.51 1.51 -1.51; Ti 1.51 -1.51 1.51; Ti 1.51 -1.51 -1.51; Ti -1.54 1.54 1.54; Ru 0.00 0.00 3.07; Ru -3.07 0.00 0.00; Ru 0.00 3.07 0.00; Ru 0.00 0.00 -3.08; Ru 0.00 -3.08 0.00; Ru 3.08 0.00 0.00"}, "the highest saddle, in r²SCAN": {"on a hop in which": "an atom of Ru moves 3.08 Å", "that atom's nearest atoms' distances, Å": {"Ti": [2.34, 2.34, 2.35, 2.36]}, "guest's nearest atoms' distances, Å": {"Ti": [2.47, 2.59, 2.6, 2.62, 2.62, 2.64, 2.64, 2.64], "Ru": [3.06, 3.06, 3.06, 3.09, 3.09, 3.09]}, "guest's Bader charge, e": -0.49, "guest's Bader volume, Å³": 14.6, "guest's moment, μB": 0.0, "relaxation volume, Å³": -0.1, "atoms around the guest (x y z from it, Å)": "Ti -1.39 1.39 1.50; Ti 1.49 -1.49 -1.51; Ti 1.50 -1.50 1.52; Ti 1.49 1.54 -1.51; Ti -1.54 -1.49 -1.51; Ti 1.54 1.52 1.52; Ti -1.52 -1.54 1.52; Ti -1.56 1.56 -1.46; Ru -0.03 0.03 -3.06; Ru 3.06 0.02 0.00; Ru -0.02 -3.06 0.00; Ru 0.00 0.00 3.09; Ru -3.09 0.00 0.02; Ru 0.00 3.09 0.02"}, "path": {"about": "Energies here are r²SCAN's with the quicker settings, over form A, which is the lowest with the final ones. These hops can be repeated without end, and each round advances the guest by 2.17 Å along [1 0 1] on average.", "forms": {"A": {"energy, eV": 0.0, "form": "The guest is on a site of Ru, 0.01 Å from its centre. Empty site: Ru (5.3 Å from the guest)."}, "B": {"energy, eV": 0.01, "form": "The guest is on a site of Ru, 0.01 Å from its centre. Empty site: Ru (4.3 Å from the guest)."}, "C": {"energy, eV": 1.65, "form": "The guest is on a site of Ti, 0.06 Å from its centre. Empty or shared site: Ru (2.6 Å from the guest). An atom of Ti (2.6 Å from the guest) stands on a site of Ru."}}, "hops": [{"from": "A", "to": "B", "in which": "an atom of Ru moves 3.08 Å", "top, eV": 4.13}, {"from": "B", "to": "C", "in which": "the guest moves 2.58 Å and an atom of Ti moves 2.52 Å", "top, eV": 2.93}, {"from": "C", "to": "C", "in which": "an atom of Ti moves 2.47 Å and an atom of Ti moves 2.47 Å", "top, eV": 3.19}, {"from": "C", "to": "B", "in which": "the guest moves 2.58 Å and an atom of Ti moves 2.52 Å", "top, eV": 2.93}, {"from": "B", "to": "A", "in which": "an atom of Ru moves 3.08 Å", "top, eV": 4.13}]}, "notes_on_the_results": {"doubts": ["A host atom's hop limits the path, and atoms can take wrong sites well under its top. Cycles with two host atoms on wrong sites weren't tried, so the barrier is an upper bound."]}, "run_times": ["r²SCAN relaxation of the perfect supercell, in our DFT code (108 atoms): 68 s on 16 vCPUs (AMD EPYC).", "r²SCAN single points at the full cutoff, on the fine mesh with a search for lower electronic states, and on the coarse mesh, in our DFT code, 2 runs (107 to 108 atoms): 688 to 789 s each on 32 vCPUs (AMD EPYC, Intel Xeon).", "single points in PBEsol, RPBE, optB86b-vdW, in our DFT code, 2 runs (107 to 108 atoms): 341 to 379 s each on 8 vCPUs (AMD EPYC, Intel Xeon).", "relaxations of a reference crystal or molecule in each functional, in our DFT code, 8 runs (2 atoms): 7 to 24 s each on 8 vCPUs (AMD EPYC).", "a search for forms and paths with the learned potential PET-OMat-S 1.0, which only proposes structures (107 atoms): 492 s on 8 vCPUs (AMD EPYC).", "a stretch of the search for the lowest path, which is many r²SCAN relaxations and elastic bands, in our DFT code (107 atoms): 309 s on one H100.", "r²SCAN single points at the full cutoff, on the fine mesh with a search for lower electronic states, and on the coarse mesh, in our DFT code, 5 runs (107 to 108 atoms): 40 to 56 s each on one H100.", "single points in PBEsol, RPBE, optB86b-vdW, in our DFT code, 2 runs (107 to 108 atoms): 20 to 54 s each on one H100.", "a search for single sites' forms with the learned potential PET-OMat-S 1.0, which only proposes structures, 2 runs (107 to 108 atoms): 45 to 382 s each on 4 vCPUs (AMD EPYC).", "r²SCAN relaxations of one site, in our DFT code, 2 runs (107 to 108 atoms): 60 to 315 s each on 8 vCPUs (AMD EPYC, AMD EPYC 9755)."]}